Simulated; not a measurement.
{"formula": "LaTaON2", "space_group": "Fmmm", "property": "band gap", "method": {"name": "HSE06, without phonons or spin–orbit coupling, but for the values that name the coupling", "program": "dft", "known_error": "In our tests on 150 semiconductors to which it gave 1 to 4 eV, HSE06 missed the measured gap by 0.3 eV on average, and was up to about 1 eV too narrow in ionic ones."}, "notes": ["HSE06's band edges were sought on its k-mesh, at points where the ground state's bands lie at or near their edges, and where its own levels pointed to a narrower gap. So a place that symmetry doesn't fix is usually taken from those bands, and is only rough.", "The change that spin–orbit coupling makes to the gap is from HSE06 made self-consistent with it.", "Coordinates of k are in the reciprocal axes of the conventional cell."], "values": {"band_gap_eV": 1.62, "gap_type": "indirect", "valence_top_at": "zone-boundary point k = (1, 0, 0)", "conduction_bottom_at": "near k = (0.32, 0, 0)", "least_direct_gap_eV": 1.67, "least_direct_gap_at": "near k = (0.64, 0, 0)", "band_gap_with_spin_orbit_eV": 1.6, "gap_type_with_spin_orbit": "indirect, but nearly direct", "least_direct_gap_with_spin_orbit_eV": 1.62}, "measured": ["Measured on LaTaON2 (monoclinic perovskite, C2/m): band gap 1.95 eV (powder, UV-vis diffuse reflectance).", "Measured on LaTaN2O (alloy, Imma): band gap 2.0 eV (optical measurement).", "Measured on LaTaON2 (perovskite): optical gap 2.0 eV (powder, 298 K, diffuse reflectance onset).", "Measured on LaTaON2 (phase not stated): optical gap 2.0 eV (powder, diffuse reflectance onset)."], "structure": {"cell": {"a": 7.91, "b": 8.031, "c": 8.268}, "sites": [["La", "8i", 0, 0, 0.2459], ["Ta", "8e", 0.25, 0.25, 0], ["O", "8h", 0, 0.3103, 0], ["N", "8f", 0.25, 0.25, 0.25], ["N", "8g", 0.1901, 0, 0]], "relaxed_in": "r²SCAN", "starting_structure": "a calculated one from the Materials Project"}, "ground_state": {"method": "r²SCAN", "program": "dft", "energy_above_hull_meV_per_atom": 50, "band_gap_eV": 0.99, "band_gap_with_spin_orbit_eV": 0.98, "magnetic_order": "none"}, "notes_on_the_results": {"notes": ["The remaining notes are on the crystal's structure and ground state.", "The crystal's relaxation began in space group C2/m with 10 atoms in the primitive cell, and ended within 0.03 Å of the higher symmetry of space group Fmmm.", "The crystal lies 50 meV per atom above another structure of this formula, one from OQMD in space group P1."]}, "run_times": {"this_property": ["HSE06 single point with band energies, 2 runs (10 atoms): 30 s (3×3×3 k-mesh, bands at 4 k-points) and 2.0 min (5×5×5 k-mesh, bands at 6 k-points) on 16 vCPUs.", "HSE06+SOC single point with band energies (10 atoms, 3×3×3 k-mesh, bands at 4 k-points): 68 s on 16 vCPUs (AMD EPYC).", "Together these used 58 vCPU-minutes."]}}